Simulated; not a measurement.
{"formula": "AuSe", "space_group": "C2/m", "property": "electric field gradients and quadrupole couplings", "method": {"name": "r²SCAN+rVV10", "program": "dft", "known_error": "These runs use's own PAW data, which differ from the ground state's."}, "notes": ["The gradients are for atoms at rest. Vzz is the tensor's principal value of largest size. A coupling is the size of eQVzz/h, for the isotope's tabulated quadrupole moment Q (Stone, IAEA, INDC(NDS)-0833, 2021). A site's number counts its element's sites in the structure's order.", "Spin–orbit coupling is left out, which can move the gradients at and beside Au. In our tests it moved some heavy elements' by next to nothing, and Bi's in Bi₂Se₃ by over half."], "caution": "Some of these results are doubtful; see the notes after them.", "structure": {"cell": {"a": 12.225, "b": 3.725, "c": 8.444, "beta": 102.21}, "sites": [["Au", "4i", 0.037, 0, 0.2963], ["Au", "4i", 0.3501, 0, 0.9879], ["Se", "4i", 0.3253, 0, 0.6936], ["Se", "4i", 0.3988, 0, 0.2824]], "relaxed_in": "r²SCAN+rVV10", "starting_structure": "a measured one from the Crystallography Open Database"}, "values": {"sites": {"Au1": {"Vzz_1e21_V_per_m2": 22.7, "asymmetry": 0.43, "Vzz_axis": "at 90° to its shortest bond (to Se)", "isotope": "197Au", "quadrupole_coupling_size_MHz": 300, "highest_NQR_line_MHz": 155}, "Au2": {"Vzz_1e21_V_per_m2": -42.2, "asymmetry": 0.08, "Vzz_axis": "towards a neighbouring Se", "isotope": "197Au", "quadrupole_coupling_size_MHz": 558, "highest_NQR_line_MHz": 280}, "Se1": {"Vzz_1e21_V_per_m2": -15.7, "asymmetry": 0.03}, "Se2": {"Vzz_1e21_V_per_m2": -15.2, "asymmetry": 0.05}}}, "ground_state": {"method": "r²SCAN+rVV10", "program": "dft", "energy_above_hull_meV_per_atom": 0, "magnetic_order": "none"}, "notes_on_the_results": {"notes": ["By Löwdin's projections in the DFT code, Au1's d orbitals hold 9.48 electrons, and dxy + dx²−y² − (dxz + dyz)/2 − dz² is −0.37, with z along the axis of Vzz; Au2's d orbitals hold 9.71 electrons, and dxy + dx²−y² − (dxz + dyz)/2 − dz² is +0.22, with z along the axis of Vzz. These counts move charge from anions to cations, so they compare only between sites with like neighbours, and to about 0.03 electron. A positive imbalance makes Vzz more positive, but uneven p orbitals, which aren't counted, often outweigh it.", "The gradient at Au1 and Au2 is less sure than the known error says. Those of linear gold(I) were 11 to 38% too small, and those of square-planar gold(III) up to 1.9 mm/s off, most of all where the measured one is near zero.", "At Se1 and Se2, a coarser mesh of k-points may change the gradient by up to a quarter, or by 0.04 × 10²¹ V/m² where it is small."]}, "run_times": {"this_property": ["r²SCAN+rVV10 single point with electric field gradients (8 atoms, 2,400 k-points): 32 s on 16 vCPUs (Intel Xeon).", "r²SCAN+rVV10 single point with electric field gradients on a coarser k-mesh as a check (8 atoms, 1,152 k-points): 2.3 min on 4 vCPUs (Intel Xeon).", "r²SCAN+rVV10 single point (8 atoms, 480 k-points): 17 s on 16 vCPUs (AMD EPYC).", "Together these used 22 vCPU-minutes."]}}